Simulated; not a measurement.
{"formula": "La2O2(SO4)", "space_group": "C2/c", "property": "point defect", "of": {"defect": "interstitial Li"}, "method": {"name": "HSE06 supercell at one k-point, with the atoms held where r²SCAN left them after a search in PBEsol, and corrected for its size", "program": "VASP 6.6.1, with our DFT code for the band gap and the permittivities, and pydefect 0.10.1 for the correction", "known_error": "This sort of defect wasn't checked systematically, but donors' levels deeper than 0.1 eV were 0.3 eV from measured ones on average, and anion vacancies' 0.5 eV."}, "notes": ["Charges from +1 to −1 were calculated, in a supercell of 72 atoms whose images lie 9.6 Å apart. There, at one mean-value k-point, away from Γ, VASP relaxed seven defect structures with PBEsol, and then, with r²SCAN, the best at each charge that the defect held. A relaxation stops, often at its first step in the second functional, once it is predicted to gain under 4 meV more in the first or 8 meV in the second, and that gain is counted. One that runs out of steps may have up to 50 meV left. The size correction (after Kumagai and Oba) uses a static permittivity of 10.3 to 17.3 by axis.", "Only its likeliest places were calculated, so a lower one may have been missed. Only the nearest neighbours are listed, so longer bonds may be left out.", "The remaining notes are on the crystal's structure and ground state.", "The gap in r²SCAN is typically 20 to 30% too narrow, by our tests."], "caution": "Some of these results are doubtful; see the notes after them.", "structure": {"cell": {"a": 14.409, "b": 4.288, "c": 8.389, "beta": 107.05}, "sites": [["La", "8f", 0.1673, 0.0057, 0.0836], ["S", "4e", 0, 0.442, 0.25], ["O", "8f", 0.001, 0.2387, 0.3941], ["O", "8f", 0.0888, 0.3657, 0.7931], ["O", "8f", 0.2473, 0.4869, 0.6236]], "relaxed_in": "r²SCAN", "starting_structure": "a calculated one from the Materials Project"}, "values": {"host_band_gap_eV": 6.79, "stable_charges": [1], "further_charges_may_be_stable": true, "transition_levels": []}, "ground_state": {"method": "r²SCAN", "program": "our DFT code", "energy_above_hull_meV_per_atom": 0, "magnetic_order": "none"}, "notes_on_the_results": {"notes": ["VASP then ran HSE06 on three of the defect's structures and on the perfect cell, with the atoms held. Those are the states that were stable in r²SCAN or might become so, and the hybrid hasn't tested any other charge. The valence-band top is the perfect cell's highest level, moved by r²SCAN's step from its k-point to the true top, and the gap of 6.8 eV is HSE06's by our DFT code.", "The study in r²SCAN has these doubts. A charge more negative than 0 would be unusual for this defect, and isn't counted. Whether a charge more negative than +1 is stable isn't known, since that turns on an energy that this method can't give. The hybrid ran only on its structures, so a level beside a charge of −1 isn't settled here either.", "As the Fermi level rises through the gap, the defect's charge seems to go from +1 to −1. (+1/−1) isn't settled, and came out 4.28 eV above the valence-band top and 2.51 eV below the conduction-band bottom. It takes more than one electron at once (negative U), and there the charge 0 lies 1.53 eV higher.", "Counting from the valence-band top, the study from r²SCAN's energies, in the same gap, has (+1/−1) at 4.15 eV. Not all of that study's levels are settled.", "At a charge of +1, it has 5 O at 1.88 to 2.15 Å. At a charge of −1, it has 4 O at 1.76 to 1.95 Å, and one O atom has moved 1.0 Å off its site.", "Much of the conduction-band bottom lies on La, whose 4f levels r²SCAN misplaces, so the defect's levels are less sure than usual. At a charge of −1 the defect has more electrons than its kind usually holds. The extra electrons may be trapped on the host's atoms beside it, and no run shows whether they would be lower if trapped far away.", "HSE06 often makes so wide a gap too narrow, by a few tenths of an eV or, in the widest, by over 2 eV, so levels may lie further from one edge or both than is given, and one just inside the true gap may be missed."]}, "run_times": {"this_property": ["Our DFT code, r²SCAN single point (18 atoms, 36 k-points): 9 s on 4 vCPUs (AMD EPYC).", "Our DFT code, HSE06 single point with band energies (18 atoms, 30 k-points, bands at 3 k-points): 90 s on 16 vCPUs (AMD EPYC).", "Our DFT code, r²SCAN single point with band energies (18 atoms, 80 k-points, bands at 4 k-points): 16 s on 4 vCPUs (AMD EPYC).", "Our DFT code, r²SCAN DFPT Γ-point phonons, permittivity and Born charges with their ground state (18 atoms, 36 k-points, further k-points of its own for the field's response): 34 s on 16 vCPUs (AMD EPYC).", "pydefect, finite-size charge corrections, 9 runs: 2 to 3 s each on 4 vCPUs, summing to 23 s.", "Its runs, timed or not, include those on the perfect crystal, and the semilocal search for the defect's structures."]}}